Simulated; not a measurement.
{"series": "on α-cristobalite SiO₂(101) with 4.9 single silanols per nm²: first Sb(OEt)₃ binds at O–H and loses OEt as EtOH; and in this step HY replaces the grafted group's OEt with Y, releasing EtOH", "what_changes": "the molecule HY", "about": "These values are gathered from the members' own records, and the series may have further members that aren't given here. A pair of members is compared in the methods that have both. The methods disagree on it if two put it in opposite orders, each by more than any stated margin, and it's otherwise too close to tell if one is within that margin. Signs are counted likewise. A percentage is null where the mean size is within the margin. Agreement between methods doesn't show that they're right.", "quantities": [{"quantity": "the barrier from the lowest earlier minimum on the surface to the saddle, in eV", "methods_and_checks": ["Plane-wave PAW DFT on slabs in the DFT code, with no zero-point terms. A learned potential proposed the structures, r²SCAN+rVV10 converged them, and any other method is a single point on those. This sort of step missed our check against measurements. Against 4 measured apparent activation energies, of silanes with silica's OH and of water with Al–CH₃, with zero-point terms added, r²SCAN+rVV10 was off by 0.27 eV on average (31% of their mean size), and too low in 2. On the same structures the error was 0.26 eV (30%) in HSE06-D3(BJ), 0.28 eV (33%) in rev-vdW-DF2, 0.48 eV (56%) in RPBE. Of 5 differences over 0.3 eV between those cases, r²SCAN+rVV10 had the right sign in 3, and was off by 0.45 eV (55%) on average. One reference was measured in supercritical CO₂, and one is our slope through two measured rates. No barrier of a metal precursor, or on a nitride, was checked. As a rough test of energies, one molecule's ligand exchanges in r²SCAN+rVV10 released this share of a whole cycle's measured heat, which includes the film's condensation: 72% for Al₂O₃. RPBE has no dispersion term, so can put a state that dispersion binds, as it does a large adsorbed molecule, far too high. The methods' agreement is therefore also counted without it. A value “on a cluster” is a hybrid's on the slab, corrected to the named method on a cluster that is cut from it, and so isn't independent of that hybrid's."], "members": [{"member": "H₂O", "r²SCAN+rVV10": 0.92, "CCSD(T) on a cluster": 1.03, "HSE06-D3(BJ)": 1.02, "rev-vdW-DF2": 0.87, "RPBE": 0.84, "ωB97M-V": 0.99}, {"member": "H₂S", "r²SCAN+rVV10": 0.39, "CCSD(T) on a cluster": 0.57, "HSE06-D3(BJ)": 0.43, "rev-vdW-DF2": 0.41, "RPBE": 0.46, "ωB97M-V": 0.54}], "agreement": {"margin": 0.03, "all methods but CCSD(T) on a cluster and RPBE": {"on_each_member's_sign": {"agree": 2, "disagree": 0}, "on_each_pair's_order": {"agree": 1, "disagree": 0}}, "all methods": {"on_each_member's_sign": {"agree": 2, "disagree": 0}, "on_each_pair's_order": {"agree": 1, "disagree": 0}}, "HSE06-D3(BJ) against r²SCAN+rVV10": {"on_each_member's_sign": {"agree": 2, "disagree": 0}, "on_each_pair's_order": {"agree": 1, "disagree": 0}, "mean_difference": 0.07, "mean_absolute_difference_as_percent_of_the_mean_size": 10.7, "mean_absolute_difference_in_changes_between_members_as_percent_of_their_mean_size": 11.3}, "rev-vdW-DF2 against r²SCAN+rVV10": {"on_each_member's_sign": {"agree": 2, "disagree": 0}, "on_each_pair's_order": {"agree": 1, "disagree": 0}, "mean_difference": -0.015, "mean_absolute_difference_as_percent_of_the_mean_size": 5.3, "mean_absolute_difference_in_changes_between_members_as_percent_of_their_mean_size": 13.2}, "ωB97M-V against r²SCAN+rVV10": {"on_each_member's_sign": {"agree": 2, "disagree": 0}, "on_each_pair's_order": {"agree": 1, "disagree": 0}, "mean_difference": 0.11, "mean_absolute_difference_as_percent_of_the_mean_size": 16.8, "mean_absolute_difference_in_changes_between_members_as_percent_of_their_mean_size": 15.1}, "CCSD(T) on a cluster against r²SCAN+rVV10": {"on_each_member's_sign": {"agree": 2, "disagree": 0}, "on_each_pair's_order": {"agree": 1, "disagree": 0}, "mean_difference": 0.145, "mean_absolute_difference_as_percent_of_the_mean_size": 22.1, "mean_absolute_difference_in_changes_between_members_as_percent_of_their_mean_size": 13.2}, "RPBE against r²SCAN+rVV10": {"on_each_member's_sign": {"agree": 2, "disagree": 0}, "on_each_pair's_order": {"agree": 1, "disagree": 0}, "mean_difference": -0.005, "mean_absolute_difference_as_percent_of_the_mean_size": 11.5, "mean_absolute_difference_in_changes_between_members_as_percent_of_their_mean_size": 28.3}}}, {"quantity": "the largest rise on the whole way from the reactants to the products, any desorption included, in eV", "methods_and_checks": ["Plane-wave PAW DFT on slabs in the DFT code, with no zero-point terms. A learned potential proposed the structures, r²SCAN+rVV10 converged them, and any other method is a single point on those. This sort of step missed our check against measurements. Against 4 measured apparent activation energies, of silanes with silica's OH and of water with Al–CH₃, with zero-point terms added, r²SCAN+rVV10 was off by 0.27 eV on average (31% of their mean size), and too low in 2. On the same structures the error was 0.26 eV (30%) in HSE06-D3(BJ), 0.28 eV (33%) in rev-vdW-DF2, 0.48 eV (56%) in RPBE. Of 5 differences over 0.3 eV between those cases, r²SCAN+rVV10 had the right sign in 3, and was off by 0.45 eV (55%) on average. One reference was measured in supercritical CO₂, and one is our slope through two measured rates. No barrier of a metal precursor, or on a nitride, was checked. As a rough test of energies, one molecule's ligand exchanges in r²SCAN+rVV10 released this share of a whole cycle's measured heat, which includes the film's condensation: 72% for Al₂O₃. RPBE has no dispersion term, so can put a state that dispersion binds, as it does a large adsorbed molecule, far too high. The methods' agreement is therefore also counted without it. A value “on a cluster” is a hybrid's on the slab, corrected to the named method on a cluster that is cut from it, and so isn't independent of that hybrid's."], "members": [{"member": "H₂O", "r²SCAN+rVV10": 1.05, "CCSD(T) on a cluster": 1.03, "HSE06-D3(BJ)": 1.04, "rev-vdW-DF2": 0.99, "RPBE": 0.84, "ωB97M-V": 1.0}, {"member": "H₂S", "r²SCAN+rVV10": 0.47, "CCSD(T) on a cluster": 0.57, "HSE06-D3(BJ)": 0.43, "rev-vdW-DF2": 0.41, "RPBE": 0.48, "ωB97M-V": 0.54}], "agreement": {"margin": 0.03, "all methods but CCSD(T) on a cluster and RPBE": {"on_each_member's_sign": {"agree": 2, "disagree": 0}, "on_each_pair's_order": {"agree": 1, "disagree": 0}}, "all methods": {"on_each_member's_sign": {"agree": 2, "disagree": 0}, "on_each_pair's_order": {"agree": 1, "disagree": 0}}, "HSE06-D3(BJ) against r²SCAN+rVV10": {"on_each_member's_sign": {"agree": 2, "disagree": 0}, "on_each_pair's_order": {"agree": 1, "disagree": 0}, "mean_difference": -0.025, "mean_absolute_difference_as_percent_of_the_mean_size": 3.3, "mean_absolute_difference_in_changes_between_members_as_percent_of_their_mean_size": 5.2}, "rev-vdW-DF2 against r²SCAN+rVV10": {"on_each_member's_sign": {"agree": 2, "disagree": 0}, "on_each_pair's_order": {"agree": 1, "disagree": 0}, "mean_difference": -0.06, "mean_absolute_difference_as_percent_of_the_mean_size": 7.9, "mean_absolute_difference_in_changes_between_members_as_percent_of_their_mean_size": 0.0}, "ωB97M-V against r²SCAN+rVV10": {"on_each_member's_sign": {"agree": 2, "disagree": 0}, "on_each_pair's_order": {"agree": 1, "disagree": 0}, "mean_difference": 0.01, "mean_absolute_difference_as_percent_of_the_mean_size": 7.9, "mean_absolute_difference_in_changes_between_members_as_percent_of_their_mean_size": 20.7}, "CCSD(T) on a cluster against r²SCAN+rVV10": {"on_each_member's_sign": {"agree": 2, "disagree": 0}, "on_each_pair's_order": {"agree": 1, "disagree": 0}, "mean_difference": 0.04, "mean_absolute_difference_as_percent_of_the_mean_size": 7.9, "mean_absolute_difference_in_changes_between_members_as_percent_of_their_mean_size": 20.7}, "RPBE against r²SCAN+rVV10": {"on_each_member's_sign": {"agree": 2, "disagree": 0}, "on_each_pair's_order": {"agree": 1, "disagree": 0}, "mean_difference": -0.1, "mean_absolute_difference_as_percent_of_the_mean_size": 14.5, "mean_absolute_difference_in_changes_between_members_as_percent_of_their_mean_size": 37.9}}}, {"quantity": "the saddle's energy from the gas, in eV", "methods_and_checks": ["Plane-wave PAW DFT on slabs in the DFT code, with no zero-point terms. A learned potential proposed the structures, r²SCAN+rVV10 converged them, and any other method is a single point on those. This sort of step missed our check against measurements. Against 4 measured apparent activation energies, of silanes with silica's OH and of water with Al–CH₃, with zero-point terms added, r²SCAN+rVV10 was off by 0.27 eV on average (31% of their mean size), and too low in 2. On the same structures the error was 0.26 eV (30%) in HSE06-D3(BJ), 0.28 eV (33%) in rev-vdW-DF2, 0.48 eV (56%) in RPBE. Of 5 differences over 0.3 eV between those cases, r²SCAN+rVV10 had the right sign in 3, and was off by 0.45 eV (55%) on average. One reference was measured in supercritical CO₂, and one is our slope through two measured rates. No barrier of a metal precursor, or on a nitride, was checked. As a rough test of energies, one molecule's ligand exchanges in r²SCAN+rVV10 released this share of a whole cycle's measured heat, which includes the film's condensation: 72% for Al₂O₃. RPBE has no dispersion term, so can put a state that dispersion binds, as it does a large adsorbed molecule, far too high. The methods' agreement is therefore also counted without it. A value “on a cluster” is a hybrid's on the slab, corrected to the named method on a cluster that is cut from it, and so isn't independent of that hybrid's."], "members": [{"member": "H₂O", "r²SCAN+rVV10": 0.12, "CCSD(T) on a cluster": 0.32, "HSE06-D3(BJ)": 0.25, "rev-vdW-DF2": 0.13, "RPBE": 0.51, "ωB97M-V": 0.27}, {"member": "H₂S", "r²SCAN+rVV10": -0.05, "CCSD(T) on a cluster": 0.16, "HSE06-D3(BJ)": -0.04, "rev-vdW-DF2": 0.02, "RPBE": 0.48, "ωB97M-V": 0.13}], "agreement": {"margin": 0.03, "all methods but CCSD(T) on a cluster and RPBE": {"on_each_member's_sign": {"agree": 1, "disagree": 1}, "on_each_pair's_order": {"agree": 1, "disagree": 0}}, "all methods": {"on_each_member's_sign": {"agree": 1, "disagree": 1}, "on_each_pair's_order": {"agree": 0, "disagree": 0, "too_close_to_tell": 1}}, "HSE06-D3(BJ) against r²SCAN+rVV10": {"on_each_member's_sign": {"agree": 2, "disagree": 0}, "on_each_pair's_order": {"agree": 1, "disagree": 0}, "mean_difference": 0.07, "mean_absolute_difference_as_percent_of_the_mean_size": 82.4, "mean_absolute_difference_in_changes_between_members_as_percent_of_their_mean_size": 70.6}, "rev-vdW-DF2 against r²SCAN+rVV10": {"on_each_member's_sign": {"agree": 1, "disagree": 0, "too_close_to_tell": 1}, "on_each_pair's_order": {"agree": 1, "disagree": 0}, "mean_difference": 0.04, "mean_absolute_difference_as_percent_of_the_mean_size": 47.1, "mean_absolute_difference_in_changes_between_members_as_percent_of_their_mean_size": 35.3}, "ωB97M-V against r²SCAN+rVV10": {"on_each_member's_sign": {"agree": 1, "disagree": 1}, "on_each_pair's_order": {"agree": 1, "disagree": 0}, "mean_difference": 0.165, "mean_absolute_difference_as_percent_of_the_mean_size": 194.1, "mean_absolute_difference_in_changes_between_members_as_percent_of_their_mean_size": 17.6}, "CCSD(T) on a cluster against r²SCAN+rVV10": {"on_each_member's_sign": {"agree": 1, "disagree": 1}, "on_each_pair's_order": {"agree": 1, "disagree": 0}, "mean_difference": 0.205, "mean_absolute_difference_as_percent_of_the_mean_size": 241.2, "mean_absolute_difference_in_changes_between_members_as_percent_of_their_mean_size": 5.9}, "RPBE against r²SCAN+rVV10": {"on_each_member's_sign": {"agree": 1, "disagree": 1}, "on_each_pair's_order": {"agree": 0, "disagree": 0, "too_close_to_tell": 1}, "mean_difference": 0.46, "mean_absolute_difference_as_percent_of_the_mean_size": 541.2, "mean_absolute_difference_in_changes_between_members_as_percent_of_their_mean_size": 82.4}}}, {"quantity": "the adsorption energy, in eV", "methods_and_checks": ["Plane-wave PAW DFT on slabs in the DFT code, with no zero-point terms. A learned potential proposed the structures, r²SCAN+rVV10 converged them, and any other method is a single point on those. This sort of step missed our check against measurements. Against 4 measured apparent activation energies, of silanes with silica's OH and of water with Al–CH₃, with zero-point terms added, r²SCAN+rVV10 was off by 0.27 eV on average (31% of their mean size), and too low in 2. On the same structures the error was 0.26 eV (30%) in HSE06-D3(BJ), 0.28 eV (33%) in rev-vdW-DF2, 0.48 eV (56%) in RPBE. Of 5 differences over 0.3 eV between those cases, r²SCAN+rVV10 had the right sign in 3, and was off by 0.45 eV (55%) on average. One reference was measured in supercritical CO₂, and one is our slope through two measured rates. No barrier of a metal precursor, or on a nitride, was checked. As a rough test of energies, one molecule's ligand exchanges in r²SCAN+rVV10 released this share of a whole cycle's measured heat, which includes the film's condensation: 72% for Al₂O₃. RPBE has no dispersion term, so can put a state that dispersion binds, as it does a large adsorbed molecule, far too high. The methods' agreement is therefore also counted without it. A value “on a cluster” is a hybrid's on the slab, corrected to the named method on a cluster that is cut from it, and so isn't independent of that hybrid's."], "members": [{"member": "H₂O", "r²SCAN+rVV10": -0.8, "CCSD(T) on a cluster": -0.71, "HSE06-D3(BJ)": -0.77, "rev-vdW-DF2": -0.74, "RPBE": -0.33, "ωB97M-V": -0.72}, {"member": "H₂S", "r²SCAN+rVV10": -0.44, "CCSD(T) on a cluster": -0.41, "HSE06-D3(BJ)": -0.47, "rev-vdW-DF2": -0.38, "RPBE": 0.02, "ωB97M-V": -0.41}], "agreement": {"margin": 0.03, "all methods but CCSD(T) on a cluster and RPBE": {"on_each_member's_sign": {"agree": 2, "disagree": 0}, "on_each_pair's_order": {"agree": 1, "disagree": 0}}, "all methods": {"on_each_member's_sign": {"agree": 1, "disagree": 0, "too_close_to_tell": 1}, "on_each_pair's_order": {"agree": 1, "disagree": 0}}, "HSE06-D3(BJ) against r²SCAN+rVV10": {"on_each_member's_sign": {"agree": 2, "disagree": 0}, "on_each_pair's_order": {"agree": 1, "disagree": 0}, "mean_difference": 0.0, "mean_absolute_difference_as_percent_of_the_mean_size": 4.8, "mean_absolute_difference_in_changes_between_members_as_percent_of_their_mean_size": 16.7}, "rev-vdW-DF2 against r²SCAN+rVV10": {"on_each_member's_sign": {"agree": 2, "disagree": 0}, "on_each_pair's_order": {"agree": 1, "disagree": 0}, "mean_difference": 0.06, "mean_absolute_difference_as_percent_of_the_mean_size": 9.7, "mean_absolute_difference_in_changes_between_members_as_percent_of_their_mean_size": 0.0}, "ωB97M-V against r²SCAN+rVV10": {"on_each_member's_sign": {"agree": 2, "disagree": 0}, "on_each_pair's_order": {"agree": 1, "disagree": 0}, "mean_difference": 0.055, "mean_absolute_difference_as_percent_of_the_mean_size": 8.9, "mean_absolute_difference_in_changes_between_members_as_percent_of_their_mean_size": 13.9}, "CCSD(T) on a cluster against r²SCAN+rVV10": {"on_each_member's_sign": {"agree": 2, "disagree": 0}, "on_each_pair's_order": {"agree": 1, "disagree": 0}, "mean_difference": 0.06, "mean_absolute_difference_as_percent_of_the_mean_size": 9.7, "mean_absolute_difference_in_changes_between_members_as_percent_of_their_mean_size": 16.7}, "RPBE against r²SCAN+rVV10": {"on_each_member's_sign": {"agree": 1, "disagree": 0, "too_close_to_tell": 1}, "on_each_pair's_order": {"agree": 1, "disagree": 0}, "mean_difference": 0.465, "mean_absolute_difference_as_percent_of_the_mean_size": 75.0, "mean_absolute_difference_in_changes_between_members_as_percent_of_their_mean_size": 2.8}}}, {"quantity": "the reaction energy, in eV", "methods_and_checks": ["Plane-wave PAW DFT on slabs in the DFT code, with no zero-point terms. A learned potential proposed the structures, r²SCAN+rVV10 converged them, and any other method is a single point on those. This sort of step missed our check against measurements. Against 4 measured apparent activation energies, of silanes with silica's OH and of water with Al–CH₃, with zero-point terms added, r²SCAN+rVV10 was off by 0.27 eV on average (31% of their mean size), and too low in 2. On the same structures the error was 0.26 eV (30%) in HSE06-D3(BJ), 0.28 eV (33%) in rev-vdW-DF2, 0.48 eV (56%) in RPBE. Of 5 differences over 0.3 eV between those cases, r²SCAN+rVV10 had the right sign in 3, and was off by 0.45 eV (55%) on average. One reference was measured in supercritical CO₂, and one is our slope through two measured rates. No barrier of a metal precursor, or on a nitride, was checked. As a rough test of energies, one molecule's ligand exchanges in r²SCAN+rVV10 released this share of a whole cycle's measured heat, which includes the film's condensation: 72% for Al₂O₃. RPBE has no dispersion term, so can put a state that dispersion binds, as it does a large adsorbed molecule, far too high. The methods' agreement is therefore also counted without it. A value “on a cluster” is a hybrid's on the slab, corrected to the named method on a cluster that is cut from it, and so isn't independent of that hybrid's."], "members": [{"member": "H₂O", "r²SCAN+rVV10": 0.1, "HSE06-D3(BJ)": 0.12, "rev-vdW-DF2": 0.13, "RPBE": -0.15, "ωB97M-V": 0.15}, {"member": "H₂S", "r²SCAN+rVV10": 0.03, "CCSD(T) on a cluster": 0.11, "HSE06-D3(BJ)": -0.07, "rev-vdW-DF2": 0.01, "RPBE": -0.29, "ωB97M-V": 0.08}], "agreement": {"margin": 0.03, "all methods but RPBE and CCSD(T) on a cluster": {"on_each_member's_sign": {"agree": 1, "disagree": 1}, "on_each_pair's_order": {"agree": 1, "disagree": 0}}, "all methods": {"on_each_member's_sign": {"agree": 0, "disagree": 2}, "on_each_pair's_order": {"agree": 1, "disagree": 0}}, "HSE06-D3(BJ) against r²SCAN+rVV10": {"on_each_member's_sign": {"agree": 1, "disagree": 0, "too_close_to_tell": 1}, "on_each_pair's_order": {"agree": 1, "disagree": 0}, "mean_difference": -0.04, "mean_absolute_difference_as_percent_of_the_mean_size": 92.3, "mean_absolute_difference_in_changes_between_members_as_percent_of_their_mean_size": 171.4}, "rev-vdW-DF2 against r²SCAN+rVV10": {"on_each_member's_sign": {"agree": 1, "disagree": 0, "too_close_to_tell": 1}, "on_each_pair's_order": {"agree": 1, "disagree": 0}, "mean_difference": 0.005, "mean_absolute_difference_as_percent_of_the_mean_size": 38.5, "mean_absolute_difference_in_changes_between_members_as_percent_of_their_mean_size": 71.4}, "ωB97M-V against r²SCAN+rVV10": {"on_each_member's_sign": {"agree": 1, "disagree": 0, "too_close_to_tell": 1}, "on_each_pair's_order": {"agree": 1, "disagree": 0}, "mean_difference": 0.05, "mean_absolute_difference_as_percent_of_the_mean_size": 76.9, "mean_absolute_difference_in_changes_between_members_as_percent_of_their_mean_size": 0.0}, "RPBE against r²SCAN+rVV10": {"on_each_member's_sign": {"agree": 0, "disagree": 1, "too_close_to_tell": 1}, "on_each_pair's_order": {"agree": 1, "disagree": 0}, "mean_difference": -0.285, "mean_absolute_difference_as_percent_of_the_mean_size": 438.5, "mean_absolute_difference_in_changes_between_members_as_percent_of_their_mean_size": 100.0}}}]}